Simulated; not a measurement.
{"formula": "Co6BP", "space_group": "C2", "property": "magnetic ground state among collinear orders", "method": {"name": "r²SCAN", "program": "dft", "known_error": "On metals of V to Ni other than oxides and halides in our tests, it told rightly whether a magnet has a net moment or is an antiferromagnet in 82 of 96, made strong magnets' net moments 14% too large on average, and gave moments to 13 of 22 that have no magnetic order. Its competing phases and elements may have used any of our builds. Put on one zero, their energies agreed within 0.13 meV per atom in nine of ten, but about one magnetic run in fifty ended in another state."}, "notes": ["The moments are spins alone, and a site's is that within a sphere whose radius is about 0.4 of its atom's shortest bond.", "A label such as Co1 counts that element's sites, in the structure's order.", "Moments that are too large can reverse the polarisation's sign, as they do in iron.", "r²SCAN puts the magnetic metals Cr, Fe and Co too low in energy beside many of their compounds, so one that has been made can seem unstable, most of all where that element is among its competing phases.", "In our tests r²SCAN made most magnetic metals' net moments too large, a few by over half. A weak moment can be several times too large, and even a large one may not be real."], "caution": "Some of these results are doubtful; see the notes after them.", "structure": {"cell": {"a": 12.041, "b": 4.278, "c": 8.339, "beta": 132.4}, "sites": [["Co", "4c", 0.0292, 0, 0.3856], ["Co", "4c", 0.0797, 0.2333, 0.9683], ["Co", "4c", 0.1, 0.7709, 0.1928], ["Co", "4c", 0.1383, 0.4789, 0.6492], ["Co", "4c", 0.1717, 0.7484, 0.952], ["Co", "4c", 0.208, 0.2744, 0.4025], ["B", "4c", 0.0222, 0.5077, 0.3133], ["P", "4c", 0.2105, 0.9846, 0.7474]], "relaxed_in": "r²SCAN", "starting_structure": "a calculated one from the Materials Project"}, "values": {"magnetic_order": "ferromagnetic", "kind_of_order_is_decided_in_this_method": true, "net_moment_μB_per_formula_unit": 8.22, "magnetisation_T": 1.21, "site_moments_μB": {"Co1": 1.25, "Co2": 1.72, "Co3": 1.74, "Co4": 1.16, "Co5": 1.3, "Co6": 1.58, "B": -0.09}, "spin_polarisation_at_fermi_level_percent": -47, "list_of_orders": [{"order": "parallel spins", "energy_meV_per_magnetic_atom": 0}, {"order": "spins opposed in none of the Co2–Co2 pairs at 2.31 Å, none of the Co1–Co6 pairs at 2.37 Å, none of the Co2–Co5 pairs at 2.40 Å, all of the Co1–Co1 pairs at 2.44 Å and none of the Co6–Co6 pairs at 2.45 Å", "energy_meV_per_magnetic_atom": 41}, {"order": "spins opposed in none of the Co2–Co2 pairs at 2.31 Å, none of the Co1–Co6 pairs at 2.37 Å, none of the Co2–Co5 pairs at 2.40 Å, all of the Co1–Co1 pairs at 2.44 Å and all of the Co6–Co6 pairs at 2.45 Å", "energy_meV_per_magnetic_atom": 58}, {"order": "spins opposed in all of the Co2–Co2 pairs at 2.31 Å, none of the Co1–Co6 pairs at 2.37 Å, none of the Co2–Co5 pairs at 2.40 Å, none of the Co1–Co1 pairs at 2.44 Å and none of the Co6–Co6 pairs at 2.45 Å", "energy_meV_per_magnetic_atom": 80}]}, "ground_state": {"method": "r²SCAN", "program": "dft", "energy_above_hull_meV_per_atom": 72}, "notes_on_the_results": {"notes": ["By their coarse meshes of k-points, the list's energies can be several meV off.", "The polarisation is averaged over about 0.1 eV, and is negative since it favours the minority spin.", "This is the lowest state found from 49 collinear starts. The list's distances and energies, per Co, are from rougher runs with fewer k-points, on the structure relaxed from parallel spins. With the two compared states relaxed and with the full k-points, the best other state lies 37 meV per Co higher. The list leaves out further states, from +75 up."]}}